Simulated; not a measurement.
{"formula": "NiPd2Pt", "space_group": "P4mm", "property": "magnetic moments under pressure", "method": {"name": "r²SCAN, from cells of slightly less and more volume with the shape and atoms relaxed, at 0 K", "program": "dft", "known_error": "In our tests of r²SCAN on three strongly magnetic metals, the net moment's fall with pressure was within 12% of the measured one in two of them, but three times too small in YFe₂, and in 29 crystals whose d ln m/d ln V was 1 or more, another meta-GGA found no magnetic order in half, and typically differed by a factor of two in the rest."}, "notes": ["The values leave out spin–orbit coupling.", "The remaining notes are on the crystal's structure and ground state.", "r²SCAN can give a metal moments that are too large, or that the real one lacks, and can choose the wrong order."], "values": {"log_moment_slope_with_log_volume": 0.39, "hydrostatic_bulk_modulus_GPa": 206}, "structure": {"cell": {"a": 2.743, "c": 7.466}, "sites": [["Ni", "1a", 0, 0, 0], ["Pd", "1a", 0, 0, 0.4996], ["Pd", "1b", 0.5, 0.5, 0.7702], ["Pt", "1b", 0.5, 0.5, 0.2275]], "relaxed_in": "r²SCAN", "starting_structure": "a guess, made by putting other elements into another crystal's structure, and relaxing or resizing it with learned potentials"}, "ground_state": {"method": "r²SCAN", "program": "dft", "energy_above_hull_meV_per_atom": 0, "magnetic_order": "ferromagnetic"}, "notes_on_the_results": {"notes": ["With 2% less and more volume (steps of 0.02 in ln V), and the shape and atoms relaxed, in the same magnetic order, the pressure changes by +4.34 and −3.89 GPa, which is a bulk modulus of 206 GPa. Each 1% of volume changes a by 0.32% and c by 0.36%.", "The integral of the spin density's size, which is 0.57 μB per atom, changes by −0.82% when squeezed and by +0.76% when stretched, so d ln m/d ln V is 0.39. The net moment changes by −0.013 and +0.012 μB per formula unit."]}, "run_times": {"this_property": ["r²SCAN relaxation in a fixed cell, 5 runs (4 atoms, 3,888 k-points, spin-polarised): from 18 s (1 step) to 35 s (4 steps) on 16 vCPUs, summing to 2.0 min."]}}